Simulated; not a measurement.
{"formula": "Ag2MgFeF7", "space_group": "Imma", "property": "surface energy and band edges", "of": {"face": "(1 1 0)", "terminations": ["half a plane of F, with F at 0.35 Å and F at 0.93 Å beneath it as cut", "half a plane of F, with F at 0.35 Å and F at 0.93 Å beneath it as cut"]}, "method": {"name": "r²SCAN+U (U = 2.5 eV on Fe) on a slab, with HSE06 for the band edges that are marked so", "program": "dft", "known_error": "Magnets with a gap are untested, and on ten faces of other crystals ionisation energies were on average 0.8 eV too low in r²SCAN and 0.4 eV off in HSE06, and up to 1.7 and 1.1 too low. No slab in those tests had a U."}, "notes": ["The slab was started in the crystal's magnetic order, and no other was tried at the face.", "The band edges are the crystal's own, and leave out the face's states in the gap, which either side may hold.", "The moments are sizes, for each element's outermost atoms, however deep those lie. Each is within a sphere whose radius is about 0.4 of its atom's shortest bond, so a change in that bond at the face changes the value by that alone.", "The cut leaves half of one plane on each side, and a face that ends in a whole plane can have very different values.", "The cut breaks 8.2 Ag–F (2.44 to 2.60 Å), 4.1 Fe–F (1.93 Å) and 2.1 Mg–F (1.95 Å) bonds per nm², besides 2.1 Ag–F (2.86 Å) contacts, for the two new faces together.", "The slab's two sides end in the same planes, but their atoms may lie differently, so its energy and stress are their means, and any pair of numbers has one for each.", "With a U, the d or f electrons at a face may have several states, and no other was sought.", "The slab is bare and stoichiometric. A learned potential (PET-OMat) chose its cut and starting positions, from which r²SCAN+U relaxed it, with its middle held. A reconstruction may have been missed.", "The remaining notes are on the crystal's structure and ground state.", "In our tests on five chlorides and bromides, the gap in r²SCAN with a U was up to 1.5 eV too narrow. We have tested no fluoride, whose gap may be several eV too narrow.", "r²SCAN+U can choose the wrong magnetic order, or give one to a crystal that really has none."], "caution": "Some of these results are doubtful; see the notes after them.", "values": {"mean_surface_energy_J_per_m2": 0.63, "ionisation_energy_eV": [6.72, 6.78], "electron_affinity_eV": [4.68, 4.73], "ionisation_energy_hse06_eV": [7.82, 7.87], "electron_affinity_hse06_eV": [4.31, 4.36], "filled_surface_states_above_valence_top_eV": 0.37, "empty_surface_states_below_conduction_bottom_eV": 0.38, "mean_tensile_surface_stress_averaged_over_directions_N_per_m": 1.0, "outer_atoms_move_out_from_slab_middle_A": [{"F": -0.17}, {"F": -0.18}], "moment_within_spheres_of_topmost_atoms_μB": [{"Fe": 3.97}, {"Fe": 3.96}], "their_moment_within_spheres_in_the_crystal_μB": [{"Fe": 4.08}, {"Fe": 4.08}]}, "structure": {"cell": {"a": 7.309, "b": 10.3, "c": 7.69}, "sites": [["Ag", "4a", 0, 0, 0], ["Ag", "4c", 0.25, 0.25, 0.25], ["Mg", "4d", 0.25, 0.25, 0.75], ["Fe", "4b", 0, 0, 0.5], ["F", "4e", 0, 0.25, 0.8387], ["F", "8h", 0, 0.0943, 0.2784], ["F", "16j", 0.1928, 0.1155, 0.5734]], "relaxed_in": "r²SCAN+U (U = 2.5 eV on Fe)", "starting_structure": "a guess, made by putting other elements into another crystal's structure, and relaxing or resizing it with learned potentials", "slab": {"atoms": 132, "thickness_A": 17.9, "surface_cell": {"a": 7.39, "b": 13.15, "gamma": 92.6}}}, "ground_state": {"method": "r²SCAN+U", "program": "dft", "energy_above_hull_meV_per_atom": 2, "magnetic_order": "antiferromagnetic"}, "notes_on_the_results": {"notes": ["Relaxing moves F atoms by up to 1.2 Å, so the values are of a face that has rearranged, and may no longer end as it was cut."]}, "run_times": {"this_property": ["The learned potential PET-OMat, first guess at the structure, which DFT may not use (22 atoms): 8 s on 4 vCPUs (AMD EPYC).", "The learned potential PET-OMat, screening and relaxations of candidate slabs, 5 runs: from 3.0 min (at most 194 atoms, 2 faces) to 10 min (at most 96 atoms, 11 faces) on 16 vCPUs, summing to 25 min.", "r²SCAN+U single point, 29 runs (spin-polarised): from 10 s (22 atoms, 45 k-points) to 14 min (66 atoms, 64 k-points, cell with vacuum) on 16 vCPUs, summing to 1.9 h.", "r²SCAN+U single point, 2 runs (spin-polarised, cell with vacuum): 38 min (176 atoms, 32 k-points) and 42 min (132 atoms, 40 k-points) on 32 vCPUs (Intel Xeon).", "r²SCAN+U single point (22 atoms, 36 k-points, spin-polarised): 21 s on 4 vCPUs (AMD EPYC).", "r²SCAN+U relaxation in a fixed cell, 4 runs (spin-polarised, cell with vacuum): from 2.1 min (110 atoms, 3 k-points, 5 steps) to 5.9 min (132 atoms, 6 k-points, 7 steps) on 16 vCPUs (AMD EPYC), summing to 17 min.", "r²SCAN+U single point with band energies, 2 runs (spin-polarised, cell with vacuum): 7.9 min (132 atoms, 6 k-points, bands at 17 k-points) and 16 min (176 atoms, 9 k-points, bands at 15 k-points) on 16 vCPUs (AMD EPYC).", "r²SCAN+U single point with band energies (22 atoms, 3×3×3 k-mesh, bands at 1 k-point, spin-polarised): 13 s on 4 vCPUs (AMD EPYC).", "HSE06 single point with band energies (22 atoms, 3×3×3 k-mesh, bands at 5 k-points, spin-polarised): 51 s on 16 vCPUs (AMD EPYC).", "HSE06 single point, 2 runs (2 k-points, spin-polarised, cell with vacuum): 3.4 min (88 atoms) and 4.5 min (110 atoms) on 16 vCPUs (AMD EPYC).", "Together these used 93 vCPU-hours.", "These runs were for 8 cuts of its faces together."]}}